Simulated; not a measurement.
{"formula": "WO3", "space_group": "P-42_1m", "property": "band gap under pressure", "method": {"name": "r²SCAN, from cells of slightly less and more volume with the shape and atoms relaxed, at 0 K", "program": "dft", "known_error": "In our tests of r²SCAN on nine mostly stiff crystals without moments, the gap's dE/d ln V was on average 1.0 eV from the measured one and its dE/dP 7 meV per GPa, though a soft crystal's error per GPa can be many times that."}, "notes": ["The slopes leave out spin–orbit coupling, which can change them.", "The remaining notes are on the crystal's structure and ground state.", "A crystal with this formula and space group has been made, but this one began from another, predicted structure, and needn't have the same arrangement of atoms.", "The gap in r²SCAN is typically 20 to 30% too narrow, by our tests.", "With spin–orbit coupling a gap in r²SCAN is usually too narrow, so it needn't be nearer the real one than the gap without."], "caution": "Some of these results are doubtful; see the notes after them.", "values": {"gap_slope_with_pressure_meV_per_GPa": null, "gap_slope_with_log_volume_eV": null, "least_direct_gap_slope_with_log_volume_eV": 1.98, "hydrostatic_bulk_modulus_GPa": 133}, "measured": ["Measured on WO3 (P21/c): bulk modulus 27 GPa."], "structure": {"cell": {"a": 12.007, "c": 3.97}, "sites": [["W", "2c", 0, 0.5, 0.0831], ["W", "8f", 0.0767, 0.207, 0.9293], ["O", "2c", 0, 0.5, 0.5208], ["O", "4e", 0.2879, 0.7879, 0.0163], ["O", "8f", 0.0031, 0.3446, 0.0073], ["O", "8f", 0.0689, 0.8579, 0.9958], ["O", "8f", 0.0761, 0.2069, 0.491]], "relaxed_in": "r²SCAN", "starting_structure": "a calculated one from the Alexandria database"}, "ground_state": {"method": "r²SCAN", "program": "dft", "energy_above_hull_meV_per_atom": 10, "band_gap_eV": 2.46, "band_gap_with_spin_orbit_eV": 2.31, "magnetic_order": "none"}, "notes_on_the_results": {"notes": ["With 2% less and more volume (steps of 0.02 in ln V), and the shape and atoms relaxed, the pressure changes by +2.96 and −2.36 GPa, which is a bulk modulus of 133 GPa. Each 1% of volume changes a by 0.19% and c by 0.62%.", "The r²SCAN gap changes by −83 meV when squeezed and by +43 meV when stretched. Those make no single slope, as the bottom of the conduction bands moves to another k-point when squeezed. The squeezed side alone gives a dE/d ln V of 4.14 eV and the stretched side 2.14, and neither counts as a result.", "The least direct gap changes by −38 meV when squeezed and by +41 meV when stretched, so its dE/d ln V is 1.98 eV and its dE/dP is −14.8 meV per GPa.", "The remaining notes are on the crystal's structure and ground state.", "The crystal lies 10 meV per atom above another structure of this formula, a measured one (COD 2106293) in space group P-1.", "The ground state's band edges weren't searched for again with spin–orbit coupling, so its gap with that may be too wide."]}, "run_times": {"this_property": ["r²SCAN relaxation in a fixed cell, 7 runs (40 atoms, 90 k-points): from 35 s (2 steps) to 79 s (6 steps) on 16 vCPUs, summing to 6.5 min.", "r²SCAN single point with band energies, 3 runs (40 atoms, 16 k-points, bands at 11 k-points): 10 to 13 s each on 16 vCPUs (AMD EPYC), summing to 34 s.", "Together these used 1.9 vCPU-hours."]}}